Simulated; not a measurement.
{"formula": "CdGaSbTe", "space_group": "R3m", "property": "quasiparticle band gap", "method": {"name": "G₀W₀ from r²SCAN, without phonons or spin–orbit coupling, but for the values that name the coupling", "program": "dft", "known_error": "In our tests on 16 semiconductors with heavy atoms, none an oxide, G₀W₀ from r²SCAN missed the measured band gap by 0.2 eV on average without spin–orbit coupling, and by 0.13 with it."}, "notes": ["For the gap with spin–orbit coupling, each band edge is moved as the coupling moves it in r²SCAN.", "The DFT code gives the quasiparticle levels, and our own scripts extrapolate them in plane waves and k-points and interpolate them onto a denser mesh of k-points.", "The remaining notes are on the crystal's structure and ground state.", "The ground state's two gaps alone don't show whether spin–orbit coupling has inverted the bands."], "structure": {"cell": {"a": 4.419, "c": 22.231}, "sites": [["Cd", "3a", 0, 0, 0], ["Ga", "3a", 0, 0, 0.4945], ["Sb", "3a", 0, 0, 0.1249], ["Te", "3a", 0, 0, 0.6143]], "relaxed_in": "r²SCAN+rVV10", "starting_structure": "a calculated one, made by putting other elements into a structure from the Materials Project or the Crystallography Open Database and relaxing it with the learned potential PET-OMat"}, "values": {"band_gap_eV": 0.73, "gap_type": "direct", "valence_top_at": "Γ", "conduction_bottom_at": "Γ", "least_direct_gap_eV": 0.73, "numerical_error_eV": 0.07, "quasiparticle_weight_at_valence_top": 0.74, "quasiparticle_weight_at_conduction_bottom": 0.75, "gap_between_the_same_states_in_r²SCAN_eV": 0.34, "gap_between_the_same_states_with_bare_exchange_eV": 4.9, "band_gap_with_spin_orbit_eV": 0.49, "least_direct_gap_with_spin_orbit_eV": 0.49}, "ground_state": {"method": "r²SCAN+rVV10", "program": "dft", "energy_above_hull_meV_per_atom": 42, "band_gap_eV": 0.33, "band_gap_with_spin_orbit_eV": 0.09, "magnetic_order": "none"}, "notes_on_the_results": {"notes": ["G₀W₀ starts from r²SCAN without rVV10, whose gap on this structure is 0.34 eV.", "On 128 k-points, with the screening and the empty bands cut off at 100 eV, G₀W₀'s gap is an unconverged 0.71 eV. Extrapolating the mesh, from 64 and 128 points, changes that by +0.05 eV. Extrapolating the basis, by runs with harder PAW files and cutoffs of up to 400 eV on a coarser mesh, and by a remainder that is fitted to higher cutoffs in small cells, changes it by −0.03 eV. The numerical error is about ±0.07 eV, mostly from the basis.", "With the coupling, r²SCAN's least direct gap is 0.10 eV. Its bands are taken not to be inverted, since the states on the gap's two sides don't exchange their weights on the elements."]}, "run_times": {"this_property": ["G₀W₀@r²SCAN quasiparticle energies with their ground state, 4 runs (4 atoms): from 7 s (4 k-points, 317 bands, 100 eV screening cutoff) to 31 s (4 k-points, 1,232 bands, 260 eV screening cutoff) on 4 vCPUs (AMD EPYC), summing to 78 s.", "G₀W₀@r²SCAN quasiparticle energies with their ground state, 2 runs (4 atoms): 23 s (128 k-points, 317 bands, 100 eV screening cutoff) and 36 s (4 k-points, 2,315 bands, 400 eV screening cutoff) on 16 vCPUs.", "r²SCAN+rVV10 single point with band energies (4 atoms, 196 k-points, bands at 12 k-points): 5 s on 4 vCPUs (AMD EPYC 9R45).", "r²SCAN single point, 2 runs (4 atoms): 5 s (75 k-points) and 7 s (338 k-points) on 4 vCPUs (Intel Xeon 6975P-C).", "r²SCAN single point with band energies, 4 runs (4 atoms): from 4 s (196 k-points, bands at 3 k-points) to 12 s (196 k-points, bands at 98 k-points) on 4 vCPUs, summing to 27 s.", "r²SCAN+SOC single point with band energies, 2 runs (4 atoms, 108 k-points): 8 s (with a search for the band edges over many further k-points) and 14 s (bands at 7 k-points) on 4 vCPUs.", "Together these used 25 vCPU-minutes."]}}